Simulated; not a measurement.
{"formula": "Au2P7", "space_group": "C2/m", "property": "refractive index and optical absorption", "method": {"name": "r²SCAN by independent particles, moved to HSE06's gap, without excitons, local fields, phonons or spin–orbit coupling", "program": "dft", "known_error": "In our tests on 54 crystals with direct gaps over 1.2 eV, it missed the refractive index measured below the gap by 3% on average, while Abbe numbers were about a quarter too high, and absorption near the edge was often only half the measured."}, "notes": ["If p, d or f levels of Au form a band edge, spin–orbit coupling mixes them, which can brighten a weak or forbidden transition, though not one that parity forbids, and can shrink the spread between polarisations.", "The onsets share the error of HSE06's gap. In our tests on 150 semiconductors to which it gave 1 to 4 eV, HSE06 missed the measured gap by 0.3 eV on average, and was up to about 1 eV too narrow in ionic ones."], "caution": "Some of these results are doubtful; see the notes after them.", "values": {"refractive_index_at_long_wavelengths": 3.71, "electronic_permittivity": 13.8, "refractive_index_at_589_nm": 4.48, "refractive_index_at_589_nm_by_polarisation": {"at 42° from a": 4.32, "along b": 4.45, "at 24° from c": 4.67}, "birefringence_at_long_wavelengths": 0.216, "birefringence_at_589_nm": 0.352, "abbe_number": null, "onset_of_direct_absorption_at_1_per_μm_eV": 1.5, "onset_above_band_gap_eV": 0.48, "onset_of_direct_absorption_at_10_per_μm_eV": 1.76, "direct_absorption_at_589_nm_per_μm": 17, "efficiency_of_an_ideal_solar_cell_0.5_μm_thick_by_direct_absorption_percent": 21.6}, "structure": {"cell": {"a": 13.214, "b": 7.509, "c": 15.033, "beta": 108.65}, "sites": [["Au", "4i", 0.0593, 0, 0.3012], ["Au", "4i", 0.155, 0, 0.9736], ["Au", "4i", 0.2713, 0, 0.5715], ["Au", "4i", 0.4184, 0, 0.2063], ["P", "4i", 0.116, 0, 0.8025], ["P", "4i", 0.2372, 0, 0.3999], ["P", "4i", 0.3518, 0, 0.0393], ["P", "4i", 0.4662, 0, 0.6344], ["P", "8j", 0.0127, 0.2565, 0.5758], ["P", "8j", 0.0901, 0.273, 0.0218], ["P", "8j", 0.1263, 0.3479, 0.1725], ["P", "8j", 0.1892, 0.247, 0.6258], ["P", "8j", 0.2042, 0.2344, 0.7789]], "relaxed_in": "r²SCAN", "starting_structure": "a guess, made by putting other elements into another crystal's structure, and relaxing or resizing it with learned potentials"}, "ground_state": {"method": "r²SCAN", "program": "dft", "energy_above_hull_meV_per_atom": 18, "magnetic_order": "none"}, "notes_on_the_results": {"notes": ["Every transition is moved up by 0.35 eV, which makes the least direct gap 1.02 eV, as in HSE06. That is also its band gap.", "The transition across r²SCAN's least direct gap, at Γ, is forbidden or nearly so: its Kane energy 2|p|²/m is under 0.01 eV. The first transition at that point whose mean Kane energy is 1 eV or more lies 1.00 eV higher.", "Direct absorption that is under 1 per μm, but can still matter in a thick piece, begins at the least direct gap of 1.02 eV.", "Some polarisation reaches 1 per μm at 1.37 eV, and at 1.60 eV all of them do, a spread of 0.23 eV. The first polarisation lies at 7° from a and the last at 7° from c, 86° apart.", "Up to 8 eV, the mean ε₂, smoothed by 0.1 eV, has a peak of 17 at 3.2 eV.", "Light of 589 nm lies above the direct gap, so the index there is the real part of a complex one, which we haven't tested and which can change fast with the wavelength. The mean index rises by 0.0289 from 656 to 486 nm, for an Abbe number of 120.6, which doesn't count, since the crystal absorbs at or near those wavelengths.", "Sunlight (AM1.5G) offers 47.0 mA/cm² above the band gap of 1.02 eV, of which a film 500 nm thick on a mirror, with no reflection at its front, absorbs 32.5. With only the radiative loss of a perfect absorber with that gap, a film's efficiency would be 21.6%.", "The remaining notes are on the crystal's structure and ground state.", "At its size, the gap in r²SCAN is typically 20 to 40% too narrow, by our tests, and can be under half the real one."]}, "run_times": {"this_property": ["HSE06 single point with band energies (36 atoms, 15 k-points, bands at 6 k-points): 28 s on 32 vCPUs (AMD EPYC).", "r²SCAN single point with independent-particle optics (36 atoms, 50 k-points, 282 bands, k·p interpolation between the k-points): 75 s on 16 vCPUs (AMD EPYC).", "r²SCAN single point with independent-particle optics (36 atoms, 50 k-points, 1 k-point for the optics, 50 empty bands): 31 s on 16 vCPUs (AMD EPYC).", "Together these used 43 vCPU-minutes."]}}